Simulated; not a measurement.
{"formula": "TaNiIrGa", "space_group": "I-4m2", "property": "plasma frequency and Fermi velocity", "method": {"name": "r²SCAN", "program": "The DFT code and BoltzTraP2 26.3.1", "known_error": "In our tests on 28 metals, its plasma frequencies missed the measured ones by 13% in the median and were mostly too high, most of all in the magnets Fe and FeSn, at 1.7 and 2.6 times the measured."}, "notes": ["BoltzTraP2 interpolated the bands from 851 irreducible k-points. The sums over the Fermi surface are at 300 K, without spin–orbit coupling. The plasma frequency is Drude's, unscreened. All electrons are taken to have one mean free path λ, which isn't calculated. Correlations that make electrons heavier are left out.", "These are the figures of the magnetic order that is given, and can change much with that order.", "The remaining notes are on the crystal's structure and ground state.", "r²SCAN can give a metal moments that are too large, or that the real one lacks, and can choose the wrong order."], "caution": "Some of these results are doubtful; see the notes after them.", "values": {"plasma_frequency_eV": 1.48, "rms_fermi_velocity_1e5_m_per_s": 3.3, "resistivity_times_mean_free_path_1e-16_ohm_m2": 83.0, "lowest_plasma_frequency_eV": 1.1, "highest_plasma_frequency_eV": 2.04, "resistivity_times_mean_free_path_along_best_axis_1e-16_ohm_m2": 49.9, "resistivity_times_mean_free_path_along_worst_axis_1e-16_ohm_m2": 124, "spin_polarisation_of_current_percent": -8}, "structure": {"cell": {"a": 4.017, "c": 7.048}, "sites": [["Ta", "2a", 0, 0, 0], ["Ni", "2c", 0, 0.5, 0.25], ["Ir", "2d", 0, 0.5, 0.75], ["Ga", "2b", 0, 0, 0.5]], "relaxed_in": "r²SCAN", "starting_structure": "a calculated one from the Alexandria database"}, "ground_state": {"method": "r²SCAN", "program": "dft", "energy_above_hull_meV_per_atom": 34, "magnetic_order": "ferromagnetic"}, "notes_on_the_results": {"notes": ["The plasma frequency is 1.10 eV in the ab plane and 2.04 along c, with a root mean square of 1.48.", "The resistivity times λ is 124 × 10⁻¹⁶ Ω m² in the ab plane and 49.9 along c, with a harmonic mean of 83.0.", "The mean plasma frequency is 1.01 eV for the majority spin and 1.09 eV for the minority spin, which add in squares. In these sums the two spins have 0.06 and 0.05 states per eV and atom, with root-mean-square velocities of 3.13 and 3.47 × 10⁵ m/s. With one relaxation time, the current's spin polarisation is 8%, in favour of the minority spin.", "In this method it has few carriers, whose number rests on a slight overlap of the bands, so these figures are only rough."]}, "run_times": {"this_property": ["r²SCAN single point with band energies, 5 runs (4 atoms, 3,888 k-points, spin-polarised): from 18 s (bands at 163 k-points) to 30 s (bands at 851 k-points) on 16 vCPUs (AMD EPYC), summing to 1.9 min.", "BoltzTraP2, band interpolation and Boltzmann transport, 3 runs (4 atoms, 5 bands): from 7 s (163 irreducible k-points) to 11 s (851 irreducible k-points) on 4 vCPUs (Intel Xeon), summing to 25 s.", "Together these used 33 vCPU-minutes."]}}